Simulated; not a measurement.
{"formula": "La2WTe6O18", "space_group": "P3c1", "property": "effective masses", "method": {"name": "r²SCAN+rVV10 without spin–orbit coupling or phonons, as the bare bands' conductivity masses, averaged over each edge's carriers at 300 K", "program": "The DFT code and BoltzTraP2 26.3.1", "known_error": "We have no test on bands as narrow as its holes', whose masses depend strongly on the functional, and whose real carriers often hop as small polarons, while in our tests the electrons' masses of 12 semiconductors were 8% off HSE06's."}, "notes": ["A carrier's mass is the harmonic mean over directions.", "The distance to the next band is the least at one k-point, among the states within 0.1 eV of the edge.", "Spin–orbit coupling on its heavy atoms can change the masses markedly.", "Values are capped at 50 mₑ. A heavier mass is only rough, and the interpolation's noise can make it far too light.", "The remaining notes are on the crystal's structure and ground state.", "The gap in r²SCAN+rVV10 is typically 20 to 30% too narrow, by our tests."], "values": {"electron_mass_mₑ": 0.94, "electron_masses_by_direction_mₑ": {"in the ab plane": 0.63, "along c": "over 50"}, "electron_density_of_states_mass_mₑ": 3.3, "effective_density_of_conduction_states_at_300_K_per_cm3": 1.5e+20, "conduction_bottom_at": "M", "distance_to_the_next_conduction_band_eV": 0.0, "hole_mass_mₑ": 3.8, "hole_masses_by_direction_mₑ": {"in the ab plane": 3.1, "along c": 7.7}, "hole_density_of_states_mass_mₑ": 4.8, "effective_density_of_valence_states_at_300_K_per_cm3": 2.6e+20, "valence_top_at": "K", "distance_to_the_next_valence_band_eV": 0.0}, "structure": {"cell": {"a": 6.794, "c": 20.144}, "sites": [["La", "2a", 0, 0, 0], ["La", "2b", "1/3", "2/3", 0.0136], ["W", "2c", "2/3", "1/3", 0.0349], ["Te", "6d", 0.0307, 0.3339, 0.1717], ["Te", "6d", 0.0344, 0.3324, 0.8416], ["O", "2a", 0, 0, 0.3497], ["O", "2b", "1/3", "2/3", 0.1544], ["O", "2c", "2/3", "1/3", 0.1243], ["O", "6d", 0.0482, 0.2979, 0.0803], ["O", "6d", 0.0918, 0.4295, 0.3166], ["O", "6d", 0.0949, 0.3624, 0.9316], ["O", "6d", 0.2414, 0.0044, 0.6953], ["O", "6d", 0.4228, 0.0848, 0.5044]], "relaxed_in": "r²SCAN+rVV10", "starting_structure": "a calculated one from the Alexandria database"}, "ground_state": {"method": "r²SCAN+rVV10", "program": "dft", "energy_above_hull_meV_per_atom": 3, "magnetic_order": "none"}, "notes_on_the_results": {"notes": ["Electrons, whose edge lies at M: 0.63 mₑ in the ab plane and 100 along c, with a harmonic mean of 0.94. Their density-of-states mass, with all bands and valleys, is 3.35 mₑ. At the edge's own wavevector, the next band lies 0.01 eV higher. Among the states within 0.1 eV of the edge, that vertical distance falls to zero."]}, "run_times": {"this_property": ["r²SCAN+rVV10 single point with band energies, 5 runs (54 atoms, 36 k-points): from 32 s (bands at 14 k-points) to 5.4 min (bands at 320 k-points) on 16 vCPUs (AMD EPYC), summing to 16 min.", "BoltzTraP2, band interpolation and Boltzmann transport (54 atoms, 6 bands, 204 irreducible k-points): 3 s on 4 vCPUs (AMD EPYC).", "Together these used 4.2 vCPU-hours."]}}